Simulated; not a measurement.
{"formula": "Gd5Au2Sb", "space_group": "I4/mcm", "property": "surface energy and work function", "of": {"face": "(1 1 0)", "terminations": ["Gd2Sb2, with 2 Gd at 0.98 Å beneath it as cut", "2 Gd, with Au at 0.35 Å beneath it as cut"]}, "method": {"name": "r²SCAN on a slab", "program": "dft", "known_error": "In our r²SCAN tests on four faces of Fe and Ni, work functions were 0.25 to 1.0 eV too low, and Fe's mean surface energy matched measurement; other magnets' are untested."}, "notes": ["The slab was started in the crystal's magnetic order, and no other was tried at the face.", "The surface stress is rough: in our test on one face of a metal, it went from 0.8 to 1.9 N/m with the mesh and the thickness.", "The moments are sizes, for each element's outermost atoms, however deep those lie. Each is within a sphere whose radius is about 0.4 of its atom's shortest bond, so a change in that bond at the face changes the value by that alone.", "The cut breaks 12.8 Gd–Gd (3.54 to 3.59 Å), 10.2 Gd–Au (3.07 to 3.09 Å) and 10.2 Gd–Sb (3.31 Å) bonds per nm², for the two new faces together.", "The slab's two sides differ, so its energy and stress are their means, and any pair of numbers is in the order of the terminations.", "The slab is bare and stoichiometric. A learned potential (PET-OMat, with Tb for Gd) chose its cut and starting positions, from which r²SCAN relaxed it, with its middle held. A reconstruction may have been missed, and no other thickness was tried.", "The values leave out spin–orbit coupling.", "The remaining notes are on the crystal's structure and ground state.", "r²SCAN can choose the wrong magnetic order in a metal."], "structure": {"cell": {"a": 7.901, "c": 13.987}, "sites": [["Gd", "4c", 0, 0, 0], ["Gd", "16l", 0.1624, 0.6624, 0.1447], ["Au", "8h", 0.3691, 0.8691, 0], ["Sb", "4a", 0, 0, 0.25]], "relaxed_in": "r²SCAN", "starting_structure": "a calculated one from the Open Quantum Materials Database", "slab": {"atoms": 32, "thickness_A": 11.2, "surface_cell": {"a": 8.95, "b": 8.95, "gamma": 102.8}}}, "values": {"mean_surface_energy_J_per_m2": 1.1, "work_function_eV": [3.27, 3.07], "mean_tensile_surface_stress_averaged_over_directions_N_per_m": 1.5, "outer_atoms_move_out_from_slab_middle_A": [{"Gd": -0.02, "Sb": -0.11}, {"Gd": -0.28}], "moment_within_spheres_of_topmost_atoms_μB": [{"Gd": 7.36}, {"Gd": 7.4}], "their_moment_within_spheres_in_the_crystal_μB": [{"Gd": 7.43}, {"Gd": 7.39}]}, "ground_state": {"method": "r²SCAN", "program": "dft", "energy_above_hull_meV_per_atom": 12, "magnetic_order": "ferromagnetic"}, "notes_on_the_results": {"notes": ["Another cut of this face gives 1.06 J/m², as the mean of its two sides."]}, "run_times": {"this_property": ["The learned potential PET-OMat, first guess at the structure, which DFT may not use (16 atoms): 13 s on 4 vCPUs (AMD EPYC).", "The learned potential PET-OMat, screening and relaxations of candidate slabs, 3 runs (at most 96 atoms): from 66 s (1 face) to 3.4 min (13 faces) on 16 vCPUs (AMD EPYC), summing to 6.0 min.", "r²SCAN relaxation in a fixed cell, 6 runs (spin-polarised, cell with vacuum): from 2.2 min (32 atoms, 25 k-points, 5 steps) to 16 min (64 atoms, 15 k-points, 6 steps) on 16 vCPUs (Intel Xeon), summing to 48 min.", "r²SCAN single point, 11 runs (spin-polarised): from 1.7 min to 18 min (both of those: 32 atoms, 49 k-points, cell with vacuum) on 16 vCPUs, summing to 86 min.", "Together these used 37 vCPU-hours.", "These runs were for 6 cuts of its faces together."]}}